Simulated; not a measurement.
{"formula": "Sb2S6O21", "space_group": "P-1", "property": "point defect", "of": {"defect": "interstitial H"}, "method": {"name": "HSE06 supercell at one k-point, with the atoms held where r²SCAN+rVV10 left them after a search in PBEsol, and corrected for its size", "program": "VASP 6.6.1, with our DFT code for the band gap and the permittivities, and pydefect 0.10.1 for the correction", "known_error": "Hydrogen's levels were 0.09 eV from measured ones on average in eight semiconductors, though in wide gaps it came out deep where a shallow state is also seen."}, "notes": ["Charges from +1 to −1 were calculated, in a supercell of 116 atoms whose images lie 11.1 Å apart. There, at one mean-value k-point, away from Γ, VASP relaxed eleven defect structures with PBEsol, and then, with r²SCAN+rVV10, the best at each charge that the defect held. A relaxation stops, often at its first step in the second functional, once it is predicted to gain under 4 meV more in the first or 8 meV in the second, and that gain is counted. One that runs out of steps may have up to 50 meV left. The size correction (after Kumagai and Oba) uses a static permittivity of 7 to 22 by axis.", "Only its likeliest places were calculated, so a lower one may have been missed. Only the nearest neighbours are listed, so longer bonds may be left out.", "The remaining notes are on the crystal's structure and ground state.", "The gap in r²SCAN+rVV10 is typically 20 to 30% too narrow, by our tests.", "With spin–orbit coupling a gap in r²SCAN+rVV10 is usually too narrow, so it needn't be nearer the real one than the gap without."], "caution": "Some of these results are doubtful; see the notes after them.", "structure": {"cell": {"a": 6.625, "b": 9.602, "c": 12.172, "alpha": 87.78, "beta": 83.79, "gamma": 83.77}, "sites": [["Sb", "2i", 0.211, 0.4079, 0.2856], ["Sb", "2i", 0.2356, 0.0819, 0.7436], ["S", "2i", 0.0878, 0.3231, 0.9243], ["S", "2i", 0.1097, 0.7005, 0.4563], ["S", "2i", 0.2863, 0.0247, 0.2078], ["S", "2i", 0.3464, 0.4357, 0.7556], ["S", "2i", 0.4301, 0.8091, 0.9096], ["S", "2i", 0.4722, 0.7721, 0.5469], ["O", "2i", 0.0026, 0.2937, 0.4357], ["O", "2i", 0.0548, 0.3405, 0.0404], ["O", "2i", 0.0667, 0.6255, 0.1454], ["O", "2i", 0.0818, 0.8239, 0.3876], ["O", "2i", 0.0891, 0.5694, 0.4009], ["O", "2i", 0.1129, 0.9655, 0.176], ["O", "2i", 0.1753, 0.1752, 0.8983], ["O", "2i", 0.2331, 0.5619, 0.7216], ["O", "2i", 0.2485, 0.1334, 0.2879], ["O", "2i", 0.272, 0.8993, 0.8556], ["O", "2i", 0.287, 0.4109, 0.8865], ["O", "2i", 0.299, 0.311, 0.7024], ["O", "2i", 0.3269, 0.8427, 0.6272], ["O", "2i", 0.3511, 0.6753, 0.4738], ["O", "2i", 0.3797, 0.7828, 0.0238], ["O", "2i", 0.3799, 0.092, 0.0929], ["O", "2i", 0.4093, 0.1442, 0.5287], ["O", "2i", 0.4009, 0.3499, 0.4057], ["O", "2i", 0.4305, 0.562, 0.2495], ["O", "2i", 0.448, 0.9139, 0.2375], ["O", "2i", 0.4889, 0.311, 0.1562]], "relaxed_in": "r²SCAN+rVV10", "starting_structure": "a measured one from the Crystallography Open Database"}, "values": {"host_band_gap_eV": 5.97, "stable_charges": [1, -1], "transition_levels": [{"charges": "+1/-1", "above_valence_band_eV": 2.88, "below_conduction_band_eV": 3.09}]}, "ground_state": {"method": "r²SCAN+rVV10", "program": "our DFT code", "energy_above_hull_meV_per_atom": 0, "magnetic_order": "none"}, "notes_on_the_results": {"notes": ["VASP then ran HSE06 on four of the defect's structures and on the perfect cell, with the atoms held. Those are the states that were stable in r²SCAN or might become so, and the hybrid hasn't tested any other charge. The valence-band top is the perfect cell's highest level, moved by r²SCAN's step from its k-point to the true top, and the gap of 6.0 eV is HSE06's by our DFT code. These values leave out spin–orbit coupling, which narrows the ground state's gap by 0.16 eV.", "As the Fermi level rises through the gap, the defect's charge goes from +1 to −1. (+1/−1) lies 2.88 eV above the valence-band top and 3.09 eV below the conduction-band bottom. It takes more than one electron at once (negative U), and there the charge 0 lies 0.98 eV higher.", "Counting from the valence-band top, the study from r²SCAN+rVV10's energies, in the same gap, has (+1/−1) at 2.79 eV.", "At a charge of +1, it has 1 O at 1.04 Å. At a charge of −1, it has 1 S at 1.34 Å, and one S atom has moved 0.8 Å towards it.", "HSE06 often makes so wide a gap too narrow, by a few tenths of an eV or, in the widest, by over 2 eV, so levels may lie further from one edge or both than is given, and one just inside the true gap may be missed.", "The remaining notes are on the crystal's structure and ground state.", "The ground state's band edges weren't searched for again with spin–orbit coupling, so its gap with that may be too wide."]}, "run_times": {"this_property": ["Our DFT code, r²SCAN single point, 2 runs (58 atoms): 12 s (12 k-points) and 37 s (60 k-points) on 16 vCPUs (AMD EPYC).", "Our DFT code, r²SCAN single point with band energies, 3 runs (58 atoms): from 29 s (30 k-points, bands at 4 k-points) to 54 s (12 k-points, bands at 87 k-points) on 16 vCPUs (AMD EPYC), summing to 2.1 min.", "Our DFT code, HSE06 single point with band energies (58 atoms, 8 k-points, bands at 4 k-points): 6.4 min on 32 vCPUs (AMD EPYC).", "Our DFT code, r²SCAN DFPT Γ-point phonons, permittivity and Born charges with their ground state (58 atoms, 12 k-points, further k-points of its own for the field's response): 4.3 min on 16 vCPUs (AMD EPYC).", "pydefect, finite-size charge corrections, 22 runs: 2 to 4 s each on 4 vCPUs (AMD EPYC), summing to 61 s.", "Its runs, timed or not, include those on the perfect crystal, and the semilocal search for the defect's structures."]}}